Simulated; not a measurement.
{"formula": "LaGaO3", "space_group": "Pm-3m", "property": "point defect", "of": {"defect": "Ga vacancy"}, "method": {"name": "r²SCAN supercell at one k-point, searched from several starting structures in PBEsol, corrected for its size, and set against HSE06's band edges", "program": "VASP 6.6.1, with our DFT code for the band edges and the permittivity, and pydefect 0.10.1 for the correction", "known_error": "This sort of defect wasn't checked systematically, but donors' levels deeper than 0.1 eV were 0.4 eV from measured ones on average, and anion vacancies' 0.6 eV; formation energies were 0.5 eV off for Schottky and Frenkel pairs, nearly all in halides, and a like calculation of neutral oxygen vacancies was 0.8 eV off."}, "notes": ["Charges from +1 to −3 were calculated, in a supercell of 60 atoms whose images lie 9.5 Å apart. There, at one mean-value k-point, away from Γ, VASP relaxed six defect structures with PBEsol, and then, with r²SCAN, the best at each charge that the defect held. A relaxation stops, often at its first step in the second functional, once it is predicted to gain under 4 meV more in the first or 8 meV in the second, and that gain is counted. One that runs out of steps may have up to 50 meV left. The size correction (after Kumagai and Oba) uses a static permittivity of 90.", "The remaining notes are on the crystal's structure and ground state.", "The gap in r²SCAN is typically 20 to 30% too narrow, by our tests."], "caution": "Some of these results are doubtful; see the notes after them.", "values": {"stable_charges": null, "transition_levels": null, "formation_energy_with_fermi_level_at_valence_band_top_eV": null, "formation_energy_with_fermi_level_in_mid_gap_eV": null}, "structure": {"cell": {"a": 3.878}, "sites": [["La", "1a", 0, 0, 0], ["Ga", "1b", 0.5, 0.5, 0.5], ["O", "3c", 0, 0.5, 0.5]], "relaxed_in": "r²SCAN", "starting_structure": "a calculated one from the Materials Project"}, "ground_state": {"method": "r²SCAN", "program": "our DFT code", "energy_above_hull_meV_per_atom": 40, "magnetic_order": "none"}, "notes_on_the_results": {"notes": ["The band edges are HSE06's, by our DFT code, 4.7 eV apart. Aligned by the mean electrostatic potential, HSE06's valence-band top lies 0.72 eV below r²SCAN's, and its conduction-band bottom 0.13 eV above r²SCAN's, whose gap is 3.88 eV with the supercell's settings. Unless it is said below, a deep level stays put while those edges move, so its depth changes by that edge's shift.", "The defect's levels aren't settled, since at a charge of −1 and −3 the whole cell rearranged. Started from the same rearrangement, the perfect supercell falls by 3.53 eV in PBEsol, so at the search's rough settings the crystal itself isn't stable.", "These further numbers aren't settled. States at a charge of −1 and −3 aren't counted, since the whole cell rearranged. If they are counted, then by r²SCAN's own states, at −1 and −3, (−1/−3) lies 0.91 eV above the valence-band top. A rearranged cell's energy may include the 3.53 eV that the perfect supercell gains too. The formation energy in mid-gap is then −1.10 eV, under the conditions of growth that favour the defect most.", "The remaining notes are on the crystal's structure and ground state.", "The crystal lies 40 meV per atom above another structure of this formula, a measured one (COD 1526869) in space group Pnma."]}, "run_times": {"this_property": ["Our DFT code, r²SCAN single point (5 atoms, 256 k-points): 4 s on 4 vCPUs (AMD EPYC).", "Our DFT code, HSE06 single point with band energies, 2 runs (5 atoms, 5×5×5 k-mesh, bands at 1 k-point): 11 to 12 s each on 16 vCPUs (AMD EPYC).", "Our DFT code, r²SCAN single point with band energies (5 atoms, 500 k-points, bands at 4 k-points): 4 s on 4 vCPUs (AMD EPYC).", "Our DFT code, r²SCAN DFPT Γ-point phonons, permittivity and Born charges with their ground state (5 atoms, 256 k-points, further k-points of its own for the field's response): 15 s on 4 vCPUs (AMD EPYC).", "pydefect, finite-size charge corrections, 8 runs: 2 to 3 s each on 4 vCPUs, summing to 18 s.", "Its runs, timed or not, include those on the perfect crystal, and any on an element, but not those behind its hull of competing phases."]}}